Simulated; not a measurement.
{"formula": "SnTe", "space_group": "Fm-3m", "property": "the elastic constants, and the bulk, shear and Young's moduli", "method": {"name": "small strains, starting from the crystal as relaxed in MS2", "program": "VASP 6.6.1", "run_in": "MS2", "as_run": ["VASP strained the relaxed crystal, in MS2."], "in_general": "The cell is strained slightly along each independent direction, its atoms are relaxed, and the elastic constants are read from the stresses, in the ground state's own method and magnetic order. The moduli are Hill's means for a dense polycrystal at 0 K. They say how a perfect crystal gives at first, and nothing of when it yields or breaks. Our DFT code, VASP or ABINIT gives the forces and stresses, and our own scripts fit the constants to them. Outside our DFT code they also relax the atoms, and they correct VASP's stress for its cutoff."}, "notes": ["VASP strained the relaxed crystal, in MS2."], "caution": "Some of these results are doubtful; see the notes after them.", "structure": {"cell": {"a": 6.344}, "sites": [["Sn", "4a", 0, 0, 0], ["Te", "4b", 0.5, 0.5, 0.5]], "relaxed_in": "MS2", "starting_structure": "a measured one from the Crystallography Open Database"}, "values": {"bulk_modulus_in_GPa": 45, "shear_modulus_in_GPa": 29, "Young's_modulus_in_GPa": 72}, "notes_on_the_results": {"notes": ["Elastic constants in GPa (atoms relaxed under strains of about 1%): C₁₁ = 132, C₁₂ = 0.6, C₄₄ = 15.8.", "A polycrystal, by Hill's mean: bulk modulus 44.5 GPa, shear modulus 29.3 GPa, Young's modulus 72.0 GPa, Poisson's ratio 0.23. The crystal is so anisotropic that the mean is only a rough guide, since Reuss's and Voigt's bounds put the shear modulus between 22.7 and 35.8 GPa."]}, "run_times": {"this_calculation": ["The learned potential PET-OMat, finite-difference Hessian to precondition DFT's relaxation, 2 runs (2 atoms): 1 s each on 4 vCPUs (Intel Xeon).", "VASP, MS2 relaxation in a fixed cell for the elastic constants, 2 runs (2 atoms, 9×9×9 k-mesh, 1 step): 38 to 46 s each on 16 vCPUs (Intel Xeon).", "Together these used 23 vCPU-minutes."]}}